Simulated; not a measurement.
{"formula": "C12H16MoO7P", "space_group": "P-1", "property": "Bader charges", "method": {"name": "r²SCAN+rVV10, with Bader's analysis of the density", "program": "our DFT code", "known_error": "In our tests on over 100 crystals, our DFT code's and VASP's mean charges of an element differed by 0.01 e in the median, and by about 0.3 e at most, in perchlorates, where our DFT code's match a calculation with all the electrons."}, "notes": ["Sites are numbered by element in the order of the structure's list, and are given only where an element's atoms differ by 0.05 e or more.", "A Bader charge is not an oxidation state: in a salt it's usually smaller, and in an alloy it also counts how the atoms share the space.", "Our own script averages the atoms' charges, and gives any maximum of the density on a bond between two like atoms of a non-metal or metalloid to those atoms.", "The remaining notes are on the crystal's structure and ground state.", "In a crystal of molecules, the gap in r²SCAN+rVV10 was typically 35 to 45% narrower than by G₀W₀ in our tests."], "values": {"mean_charges_e": {"Mo": 1.21, "H": 0.07, "C": 0.34, "P": 2.47, "O": -1.28}, "charges_of_unlike_sites_e": {"H1": 0.08, "H2": 0.06, "H3": 0.06, "H4": 0.05, "H5": 0.06, "H6": 0.07, "H7": 0.06, "H8": 0.05, "H9": 0.06, "H10": 0.05, "H11": 0.11, "H12": 0.11, "H13": 0.08, "H14": 0.11, "H15": 0.12, "H16": 0.06, "C1": 0.75, "C2": 0.75, "C3": 0.44, "C4": 0.4, "C5": 0.43, "C6": 1.65, "C7": -0.13, "C8": -0.15, "C9": 0.43, "C10": -0.17, "C11": -0.14, "C12": -0.16, "O1": -1.37, "O2": -1.23, "O3": -1.23, "O4": -1.37, "O5": -1.23, "O6": -1.14, "O7": -1.37}, "mean_basin_volumes_Å3": {"Mo": 14.0, "H": 6.2, "C": 9.2, "P": 7.3, "O": 15.8}}, "structure": {"cell": {"a": 7.873, "b": 10.011, "c": 10.513, "alpha": 105.04, "beta": 111.79, "gamma": 102.48}, "sites": [["Mo", "2i", 0.1728, 0.1209, 0.0028], ["H", "2i", -0.014, 0.4062, 0.8352], ["H", "2i", 0.0328, 0.8467, 0.5201], ["H", "2i", 0.0416, 0.4318, 0.419], ["H", "2i", 0.0859, 0.7124, 0.4057], ["H", "2i", 0.2019, 0.4386, 0.596], ["H", "2i", 0.1985, 0.475, 0.0088], ["H", "2i", 0.1882, 0.5581, 0.8763], ["H", "2i", 0.2627, 0.8914, 0.5195], ["H", "2i", 0.2645, 0.5846, 0.535], ["H", "2i", 0.2669, 0.1614, 0.5456], ["H", "2i", 0.3249, 0.118, 0.3221], ["H", "2i", 0.4118, 0.7991, 0.9607], ["H", "2i", 0.4389, 0.3242, 0.7023], ["H", "2i", 0.471, 0.4283, 0.1234], ["H", "2i", 0.5017, 0.0113, 0.1654], ["H", "2i", 0.5054, 0.1671, 0.6581], ["C", "2i", 0.0645, 0.8304, 0.0569], ["C", "2i", 0.0986, 0.933, 0.8476], ["C", "2i", 0.1075, 0.8291, 0.4518], ["C", "2i", 0.1445, 0.4549, 0.8912], ["C", "2i", 0.193, 0.4664, 0.5009], ["C", "2i", 0.2984, 0.4091, 0.3202], ["C", "2i", 0.3685, 0.3052, 0.2457], ["C", "2i", 0.3795, 0.1691, 0.2596], ["C", "2i", 0.3851, 0.2043, 0.6576], ["C", "2i", 0.4497, 0.3306, 0.1498], ["C", "2i", 0.4699, 0.112, 0.1751], ["C", "2i", 0.4856, 0.7884, 0.8922], ["P", "2i", 0.1686, 0.1896, 0.8054], ["O", "2i", 0.0429, 0.885, 0.3356], ["O", "2i", 0.0762, 0.8243, 0.7584], ["O", "2i", 0.1959, 0.7885, 0.0881], ["O", "2i", 0.2311, 0.3613, 0.8266], ["O", "2i", 0.2576, 0.5079, 0.2835], ["O", "2i", 0.2897, 0.3847, 0.4377], ["O", "2i", 0.3209, 0.147, 0.7511]], "relaxed_in": "r²SCAN+rVV10", "starting_structure": "a measured one from the Crystallography Open Database"}, "ground_state": {"method": "r²SCAN+rVV10", "program": "our DFT code", "energy_above_hull_meV_per_atom": 272, "magnetic_order": "none"}, "notes_on_the_results": {"notes": ["The remaining notes are on the crystal's structure and ground state.", "Its volume ends 6% smaller than in the measured structure from which it began. The calculation leaves out thermal and zero-point expansion."]}, "run_times": {"this_property": ["Our DFT code, r²SCAN+rVV10 single point with Bader charges (74 atoms, 60 k-points): 57 s on 16 vCPUs (AMD EPYC)."]}}